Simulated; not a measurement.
{"formula": "K2ZnSe2", "space_group": "Ibam", "property": "electric field gradients and quadrupole couplings", "method": {"name": "r²SCAN+rVV10", "program": "dft", "known_error": "In our tests on 74 crystals, 83 quadrupole couplings of various elements lay typically 10% from the measured ones, and within 25% four times in five, though small ones can be far off."}, "notes": ["The gradients are for atoms at rest. Vzz is the tensor's principal value of largest size. A coupling is the size of eQVzz/h, for the isotope's tabulated quadrupole moment Q (Stone, IAEA, INDC(NDS)-0833, 2021).", "The remaining notes are on the crystal's structure and ground state.", "The gap in r²SCAN+rVV10 is typically 20 to 30% too narrow, by our tests."], "values": {"sites": {"K": {"Vzz_1e21_V_per_m2": -1.09, "asymmetry": 0.71, "isotope": "39K", "quadrupole_coupling_size_MHz": 1.59, "highest_NQR_line_MHz": 0.86}, "Zn": {"Vzz_1e21_V_per_m2": -0.81, "asymmetry": 0.69, "Vzz_axis": "along c", "isotope": "67Zn", "quadrupole_coupling_size_MHz": 2.38, "highest_NQR_line_MHz": 0.663}, "Se": {"Vzz_1e21_V_per_m2": -13.6, "asymmetry": 0.02}}}, "structure": {"cell": {"a": 6.851, "b": 13.095, "c": 6.401}, "sites": [["K", "8j", 0.174, 0.356, 0], ["Zn", "4a", 0, 0, 0.25], ["Se", "8j", 0.1924, 0.105, 0]], "relaxed_in": "r²SCAN+rVV10", "starting_structure": "a calculated one from the Materials Project"}, "ground_state": {"method": "r²SCAN+rVV10", "program": "dft", "energy_above_hull_meV_per_atom": 0, "magnetic_order": "none"}, "run_times": {"this_property": ["r²SCAN+rVV10 single point with electric field gradients (10 atoms, 128 k-points): 32 s on 4 vCPUs (Intel Xeon)."]}}